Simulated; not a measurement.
{"material": "Cu₃Au(111) on Ti-ended Ti₃SiC₂(0001) (312 MAX structure)", "family": "metal films on conducting carbides and nitrides", "design": {"metal": "Cu3Au(111)", "substrate": "Ti3SiC2(0001):Ti"}, "interface": "Cu₃Au(111) on Ti-ended Ti₃SiC₂(0001) (312 MAX structure)", "metal_structure": "L1₂", "model": "A clean film on a clean face, at 0 K. It is strained to a common cell with at least six of its atoms to a layer, and never to a smaller one or a multiple of that, even where the two lattices match, so it usually meets the face at many different sites. The work of adhesion is the work to part them, or twice the metal's surface energy if that is less. The contact angle follows from it by the Young–Dupré equation.", "method": "r²SCAN+rVV10 with PAW at 450 eV, in the DFT code. The learned potential PET-MAD searched for the face's reconstruction and the film's placing, and DFT relaxed the lowest that it found, with the ceramic's lower half held and the film's outer layers rigid. There is no dipole correction. Each material's crystal and surface energy, and an insulator's band edges, were calculated once beforehand, and aren't among this design's timed runs.", "check_against_measurements": {"summary": "The work of adhesion was compared with published wetting, mostly read at second hand (Samsonov 1980, Xiao 1996, Nicholas 1998, Frage 2002, and others). Nearly all is of liquid drops, whose works were divided by 0.78, the median ratio of the liquids' measured tensions to the calculated surface energies. Only six pairs on these crystals were scored, too few for a verdict. Changes between Ag, Cu, Co and Ni on TiN were 0.89 J/m² off, against 1.68 for predicting none. The one change of substrate was 2.7 J/m² off, against a single doubtful angle for Co on ZrN, so the least change is supported only for a change of metal. On TiN and TiC, Ag, Cu, Co and Sn came out 0.5 to 1.2 J/m² too high. Pairs that reacted in the laboratory or were disputed were left out, though some are allowed here, such as Co on TiC. The angle was not scored, and the height is unchecked. Those six are all on the rock salt structure. Two that were found later, Cu on Mo₂C and Ag on Ti₂SnC, were missed by 0.1 and 0.2 J/m². The second was calculated to wet fully, so its value is just twice silver's surface energy. The other structures are unchecked, as are films of Sb, Bi and compounds.", "properties": {"work of adhesion": {"bar": "missed, with an error in a change of 1.30 J/m² where at most 0.45 was allowed, on 4 independent changes where 8 were needed", "least_change_taken_as_resolved": "1.5 J/m²"}}}, "warnings": ["This face's ending names its highest atoms, or an ionic crystal's highest cation, which needn't make up its whole outer plane.", "The film is perfectly ordered, and none of its elements is let gather at a face. Its contact angle is only formal."], "caution": "Some of these results are doubtful; see the notes after them.", "work_of_adhesion_J_per_m2": 3.26, "work_to_part_J_per_m2": 3.97, "work_to_part_before_sides_relax_J_per_m2": 4.37, "work_to_part_by_PET_MAD_J_per_m2": 3.68, "given_back_as_sides_relax_J_per_m2": {"film": 0.36, "ceramic": 0.04}, "contact_angle_degrees": 0, "metal_surface_energy_J_per_m2": 1.63, "ceramic_surface_energy_mean_of_both_faces_J_per_m2": 3.21, "first_layer_above_highest_ceramic_atom_angstrom": 2.14, "first_layer_to_nearest_ceramic_atom": {"Au–Ti": {"least_angstrom": 2.58, "mean_angstrom": 2.65, "film_atoms": 4, "film_atoms_near_the_least": 4, "near_means_within_angstrom": 0.35}, "Au–C": {"least_angstrom": 3.29, "mean_angstrom": 3.46, "film_atoms": 4, "film_atoms_near_the_least": 4, "near_means_within_angstrom": 0.35}, "Au–Si": {"least_angstrom": 8.99, "mean_angstrom": 9.03, "film_atoms": 4, "film_atoms_near_the_least": 4, "near_means_within_angstrom": 0.35}, "Cu–Ti": {"least_angstrom": 2.53, "mean_angstrom": 2.65, "film_atoms": 12, "film_atoms_near_the_least": 12, "near_means_within_angstrom": 0.35}, "Cu–C": {"least_angstrom": 3.28, "mean_angstrom": 3.47, "film_atoms": 12, "film_atoms_near_the_least": 11, "near_means_within_angstrom": 0.35}, "Cu–Si": {"least_angstrom": 8.94, "mean_angstrom": 9.04, "film_atoms": 12, "film_atoms_near_the_least": 12, "near_means_within_angstrom": 0.35}}, "in_the_top_angstrom_of_a_cell_of_the_bare_face": "1 Ti", "area_angstrom2": 105.5, "film_principal_strains": [0.0503, 0.0503], "angle_as_laid_between_film_shortest_in_plane_bond_and_face_shortest_repeat_degrees": 13.9, "k_mesh": [3, 3, 1], "crystals": ["Ti₃SiC₂ is indexed in P63/mmc, with a = 3.062 Å, c = 17.650 Å, as DFT relaxed it. It started from the Crystallography Open Database's entry 9009647, which PET-MAD relaxed first.", "Cu₃Au is indexed in Pm-3m, with a = 3.716 Å, as DFT relaxed it. It started from the Crystallography Open Database's entry 9013496, which PET-MAD relaxed first."], "structure_relaxed_by_PET_MAD": {"cell_angstrom": [[7.654, 7.954, 0.0], [-10.715, 2.651, 0.0], [0.0, 0.0, 35.323]], "elements": ["Ti", "Ti", "Ti", "Ti", "Ti", "Ti", "Ti", "Ti", "Ti", "Ti", "Ti", "Ti", "Ti", "C", "C", "C", "C", "C", "C", "C", "C", "C", "C", "C", "C", "C", "Ti", "Ti", "Ti", "Ti", "Ti", "Ti", "Ti", "Ti", "Ti", "Ti", "Ti", "Ti", "Ti", "C", "C", "C", "C", "C", "C", "C", "C", "C", "C", "C", "C", "C", "Ti", "Ti", "Ti", "Ti", "Ti", "Ti", "Ti", "Ti", "Ti", "Ti", "Ti", "Ti", "Ti", "Si", "Si", "Si", "Si", "Si", "Si", "Si", "Si", "Si", "Si", "Si", "Si", "Si", "Ti", "Ti", "Ti", "Ti", "Ti", "Ti", "Ti", "Ti", "Ti", "Ti", "Ti", "Ti", "Ti", "C", "C", "C", "C", "C", "C", "C", "C", "C", "C", "C", "C", "C", "Ti", "Ti", "Ti", "Ti", "Ti", "Ti", "Ti", "Ti", "Ti", "Ti", "Ti", "Ti", "Ti", "C", "C", "C", "C", "C", "C", "C", "C", "C", "C", "C", "C", "C", "Ti", "Ti", "Ti", "Ti", "Ti", "Ti", "Ti", "Ti", "Ti", "Ti", "Ti", "Ti", "Ti", "Si", "Si", "Si", "Si", "Si", "Si", "Si", "Si", "Si", "Si", "Si", "Si", "Si", "Cu", "Cu", "Cu", "Cu", "Cu", "Cu", "Cu", "Cu", "Cu", "Cu", "Cu", "Cu", "Au", "Au", "Au", "Au", "Cu", "Cu", "Cu", "Cu", "Cu", "Cu", "Cu", "Cu", "Cu", "Cu", "Cu", "Cu", "Au", "Au", "Au", "Au", "Cu", "Cu", "Cu", "Cu", "Cu", "Cu", "Cu", "Cu", "Cu", "Cu", "Cu", "Cu", "Au", "Au", "Au", "Au", "Cu", "Cu", "Cu", "Cu", "Cu", "Cu", "Cu", "Cu", "Cu", "Cu", "Cu", "Cu", "Au", "Au", "Au", "Au"], "positions_angstrom": [[3.086, 3.546, 21.33], [-4.576, 6.193, 21.261], [-1.555, 6.167, 21.307], [1.468, 6.225, 21.295], [-9.152, 3.531, 21.257], [-6.08, 3.542, 21.233], [-3.094, 3.512, 21.241], [-0.022, 3.476, 21.308], [-3.069, 8.85, 21.251], [-0.001, 8.858, 21.292], [3.056, 8.86, 21.249], [-1.538, 0.842, 21.252], [4.567, 6.22, 21.289], [-6.129, 7.084, 20.211], [-3.059, 7.071, 20.174], [-0.04, 7.083, 20.202], [3.029, 7.074, 20.201], [-7.638, 4.438, 20.194], [-4.582, 4.432, 20.154], [-1.534, 4.396, 20.211], [1.522, 4.412, 20.242], [-1.528, 9.726, 20.181], [-6.132, 1.774, 20.176], [-3.062, 1.754, 20.163], [-0.0, 1.745, 20.185], [6.106, 7.053, 20.168], [-4.602, 7.952, 18.89], [-1.536, 7.955, 18.895], [1.514, 7.955, 18.892], [4.578, 7.945, 18.881], [-6.128, 5.318, 18.89], [-3.055, 5.303, 18.885], [-0.008, 5.295, 18.912], [3.044, 5.3, 18.91], [-7.656, 2.659, 18.883], [-4.594, 2.649, 18.865], [-1.529, 2.644, 18.886], [1.531, 2.66, 18.904], [-3.064, 10.602, 18.881], [3.055, 3.539, 17.603], [-4.594, 6.186, 17.589], [-1.531, 6.184, 17.597], [1.52, 6.182, 17.608], [-9.188, 3.538, 17.594], [-6.127, 3.54, 17.588], [-3.062, 3.532, 17.587], [-0.002, 3.534, 17.604], [-3.068, 8.835, 17.588], [-0.007, 8.84, 17.593], [3.052, 8.833, 17.588], [-1.536, 0.878, 17.589], [4.58, 6.181, 17.597], [-6.13, 7.072, 16.49], [-3.064, 7.07, 16.485], [-0.005, 7.069, 16.494], [3.05, 7.066, 16.492], [-7.659, 4.425, 16.49], [-4.595, 4.422, 16.483], [-1.53, 4.419, 16.49], [1.524, 4.421, 16.499], [-1.536, 9.724, 16.485], [-6.13, 1.769, 16.483], [-3.066, 1.765, 16.482], [-0.002, 1.769, 16.491], [6.116, 7.068, 16.485], [-4.6, 7.95, 14.455], [-1.528, 7.951, 14.456], [1.525, 7.946, 14.456], [4.583, 7.945, 14.455], [-6.129, 5.306, 14.455], [-3.056, 5.303, 14.455], [0.004, 5.303, 14.458], [3.052, 5.301, 14.458], [-7.659, 2.657, 14.455], [-4.596, 2.652, 14.454], [-1.527, 2.654, 14.455], [1.526, 2.659, 14.457], [-0.005, 0.004, 14.455], [-6.123, 7.07, 12.421], [-3.062, 7.07, 12.421], [0.0, 7.07, 12.421], [3.062, 7.07, 12.421], [-7.654, 4.419, 12.421], [-4.592, 4.419, 12.421], [-1.531, 4.419, 12.421], [1.531, 4.419, 12.421], [-1.531, 9.722, 12.421], [-6.123, 1.768, 12.421], [-3.062, 1.768, 12.421], [0.0, 1.768, 12.421], [6.123, 7.07, 12.421], [3.061, 3.535, 11.312], [-4.592, 6.186, 11.312], [-1.531, 6.186, 11.312], [1.531, 6.186, 11.312], [-9.185, 3.535, 11.312], [-6.123, 3.535, 11.312], [-3.062, 3.535, 11.312], [-0.0, 3.535, 11.312], [-3.062, 8.838, 11.312], [-0.0, 8.838, 11.312], [3.061, 8.838, 11.312], [-1.531, 0.884, 11.312], [4.592, 6.186, 11.312], [-4.592, 7.954, 10.032], [-1.531, 7.954, 10.032], [1.531, 7.954, 10.032], [4.592, 7.954, 10.032], [-6.123, 5.303, 10.032], [-3.061, 5.303, 10.032], [0.0, 5.303, 10.032], [3.062, 5.303, 10.032], [-7.654, 2.651, 10.032], [-4.592, 2.651, 10.032], [-1.531, 2.651, 10.032], [1.531, 2.651, 10.032], [-10.715, 2.651, 10.032], [-6.123, 7.07, 8.748], [-3.062, 7.07, 8.748], [-0.0, 7.07, 8.748], [3.062, 7.07, 8.748], [-7.654, 4.419, 8.748], [-4.592, 4.419, 8.748], [-1.531, 4.419, 8.748], [1.531, 4.419, 8.748], [-1.531, 9.721, 8.748], [-6.123, 1.767, 8.748], [-3.062, 1.767, 8.748], [-0.0, 1.767, 8.748], [6.123, 7.07, 8.748], [3.061, 3.535, 7.644], [-4.593, 6.186, 7.644], [-1.531, 6.186, 7.644], [1.53, 6.186, 7.644], [-9.185, 3.535, 7.644], [-6.123, 3.535, 7.644], [-3.062, 3.535, 7.644], [-0.0, 3.535, 7.644], [-3.062, 8.838, 7.644], [-0.0, 8.838, 7.644], [3.061, 8.838, 7.644], [-1.531, 0.884, 7.644], [4.592, 6.186, 7.644], [-4.594, 7.952, 5.5], [-1.532, 7.952, 5.5], [1.529, 7.952, 5.5], [4.591, 7.952, 5.5], [-6.125, 5.301, 5.5], [-3.063, 5.301, 5.5], [-0.002, 5.301, 5.5], [3.06, 5.301, 5.5], [-7.655, 2.65, 5.5], [-4.594, 2.65, 5.5], [-1.532, 2.65, 5.5], [1.529, 2.65, 5.5], [7.652, 7.952, 5.5], [-1.51, 19.012, 23.418], [3.313, 17.673, 23.523], [-5.828, 15.328, 23.52], [-1.384, 13.546, 23.543], [-4.658, 19.98, 23.471], [0.991, 18.443, 23.501], [-8.425, 15.631, 23.497], [-2.988, 15.484, 23.425], [-3.589, 17.817, 23.577], [2.025, 15.516, 23.482], [-7.684, 13.235, 23.441], [-2.786, 11.604, 23.437], [-10.507, 13.883, 23.478], [-5.004, 12.883, 23.458], [-6.209, 17.846, 23.49], [-0.424, 16.041, 23.479], [-8.864, 14.265, 25.614], [-3.366, 13.078, 25.529], [-4.942, 18.332, 25.674], [0.491, 17.008, 25.647], [-0.742, 12.281, 25.653], [-6.117, 13.715, 25.628], [3.144, 16.251, 25.643], [-2.105, 17.543, 25.569], [-10.631, 12.205, 25.512], [-5.25, 11.143, 25.578], [-6.927, 16.359, 25.605], [-1.536, 15.028, 25.631], [1.105, 14.269, 25.55], [-4.231, 15.71, 25.604], [-2.659, 10.334, 25.641], [-7.934, 11.684, 25.581], [-11.823, 13.452, 27.677], [-6.466, 12.126, 27.677], [-7.996, 17.429, 27.677], [-2.639, 16.103, 27.677], [-9.144, 12.789, 27.677], [-3.787, 11.463, 27.677], [-5.317, 16.766, 27.677], [0.04, 15.44, 27.677], [-9.91, 15.44, 27.677], [-4.552, 14.115, 27.677], [-6.083, 19.418, 27.677], [-0.725, 18.092, 27.677], [-3.404, 18.755, 27.677], [1.954, 17.429, 27.677], [-7.231, 14.778, 27.677], [-1.873, 13.452, 27.677], [-1.873, 19.196, 29.823], [3.484, 17.871, 29.823], [-5.7, 15.219, 29.823], [-0.342, 13.894, 29.823], [-4.552, 19.859, 29.823], [0.806, 18.534, 29.823], [-8.379, 15.882, 29.823], [-3.021, 14.557, 29.823], [-3.787, 17.208, 29.823], [1.571, 15.882, 29.823], [-7.614, 13.231, 29.823], [-2.256, 11.905, 29.823], [-10.292, 13.894, 29.823], [-4.935, 12.568, 29.823], [-6.466, 17.871, 29.823], [-1.108, 16.545, 29.823]]}, "structure_relaxed_by_DFT": {"cell_angstrom": [[7.654, 7.954, 0.0], [-10.715, 2.651, 0.0], [0.0, 0.0, 35.323]], "elements": ["Ti", "Ti", "Ti", "Ti", "Ti", "Ti", "Ti", "Ti", "Ti", "Ti", "Ti", "Ti", "Ti", "C", "C", "C", "C", "C", "C", "C", "C", "C", "C", "C", "C", "C", "Ti", "Ti", "Ti", "Ti", "Ti", "Ti", "Ti", "Ti", "Ti", "Ti", "Ti", "Ti", "Ti", "C", "C", "C", "C", "C", "C", "C", "C", "C", "C", "C", "C", "C", "Ti", "Ti", "Ti", "Ti", "Ti", "Ti", "Ti", "Ti", "Ti", "Ti", "Ti", "Ti", "Ti", "Si", "Si", "Si", "Si", "Si", "Si", "Si", "Si", "Si", "Si", "Si", "Si", "Si", "Ti", "Ti", "Ti", "Ti", "Ti", "Ti", "Ti", "Ti", "Ti", "Ti", "Ti", "Ti", "Ti", "C", "C", "C", "C", "C", "C", "C", "C", "C", "C", "C", "C", "C", "Ti", "Ti", "Ti", "Ti", "Ti", "Ti", "Ti", "Ti", "Ti", "Ti", "Ti", "Ti", "Ti", "C", "C", "C", "C", "C", "C", "C", "C", "C", "C", "C", "C", "C", "Ti", "Ti", "Ti", "Ti", "Ti", "Ti", "Ti", "Ti", "Ti", "Ti", "Ti", "Ti", "Ti", "Si", "Si", "Si", "Si", "Si", "Si", "Si", "Si", "Si", "Si", "Si", "Si", "Si", "Cu", "Cu", "Cu", "Cu", "Cu", "Cu", "Cu", "Cu", "Cu", "Cu", "Cu", "Cu", "Au", "Au", "Au", "Au", "Cu", "Cu", "Cu", "Cu", "Cu", "Cu", "Cu", "Cu", "Cu", "Cu", "Cu", "Cu", "Au", "Au", "Au", "Au", "Cu", "Cu", "Cu", "Cu", "Cu", "Cu", "Cu", "Cu", "Cu", "Cu", "Cu", "Cu", "Au", "Au", "Au", "Au", "Cu", "Cu", "Cu", "Cu", "Cu", "Cu", "Cu", "Cu", "Cu", "Cu", "Cu", "Cu", "Au", "Au", "Au", "Au"], "positions_angstrom": [[3.094, 3.541, 21.303], [-4.566, 6.172, 21.237], [-1.541, 6.161, 21.265], [1.473, 6.22, 21.273], [-9.148, 3.529, 21.227], [-6.073, 3.544, 21.22], [-3.082, 3.506, 21.219], [0.002, 3.477, 21.282], [-3.067, 8.846, 21.212], [0.01, 8.851, 21.264], [3.056, 8.848, 21.233], [-1.537, 0.847, 21.243], [4.579, 6.22, 21.25], [-6.118, 7.076, 20.194], [-3.054, 7.066, 20.149], [-0.027, 7.079, 20.175], [3.041, 7.072, 20.177], [-7.631, 4.431, 20.173], [-4.574, 4.424, 20.133], [-1.524, 4.398, 20.191], [1.534, 4.412, 20.213], [-1.523, 9.72, 20.163], [-6.122, 1.772, 20.16], [-3.059, 1.751, 20.151], [0.002, 1.746, 20.17], [6.117, 7.058, 20.147], [-4.595, 7.951, 18.864], [-1.53, 7.95, 18.87], [1.522, 7.952, 18.869], [4.588, 7.948, 18.858], [-6.118, 5.311, 18.87], [-3.052, 5.299, 18.861], [-0.001, 5.291, 18.886], [3.051, 5.3, 18.892], [-7.646, 2.654, 18.863], [-4.589, 2.647, 18.847], [-1.525, 2.639, 18.872], [1.539, 2.654, 18.883], [-3.058, 10.602, 18.859], [3.061, 3.537, 17.609], [-4.59, 6.185, 17.592], [-1.525, 6.181, 17.6], [1.527, 6.182, 17.61], [-9.18, 3.538, 17.599], [-6.119, 3.538, 17.59], [-3.057, 3.531, 17.59], [0.004, 3.53, 17.609], [-3.062, 8.835, 17.591], [-0.0, 8.837, 17.596], [3.058, 8.833, 17.591], [-1.529, 0.878, 17.593], [4.587, 6.183, 17.6], [-6.126, 7.07, 16.499], [-3.057, 7.068, 16.491], [0.002, 7.066, 16.496], [3.057, 7.063, 16.496], [-7.653, 4.422, 16.497], [-4.59, 4.419, 16.486], [-1.525, 4.415, 16.498], [1.53, 4.418, 16.506], [-1.53, 9.721, 16.493], [-6.125, 1.766, 16.489], [-3.059, 1.763, 16.489], [0.004, 1.768, 16.496], [6.12, 7.066, 16.489], [-4.591, 7.95, 14.451], [-1.526, 7.953, 14.451], [1.534, 7.955, 14.45], [4.584, 7.953, 14.45], [-6.128, 5.314, 14.45], [-3.054, 5.301, 14.45], [0.001, 5.298, 14.453], [3.058, 5.291, 14.453], [-7.66, 2.653, 14.45], [-4.588, 2.642, 14.448], [-1.524, 2.653, 14.45], [1.537, 2.659, 14.453], [0.002, -0.0, 14.451], [-6.123, 7.07, 12.421], [-3.062, 7.07, 12.421], [0.0, 7.07, 12.421], [3.062, 7.07, 12.421], [-7.654, 4.419, 12.421], [-4.592, 4.419, 12.421], [-1.531, 4.419, 12.421], [1.531, 4.419, 12.421], [-1.531, 9.722, 12.421], [-6.123, 1.768, 12.421], [-3.062, 1.768, 12.421], [0.0, 1.768, 12.421], [6.123, 7.07, 12.421], [3.061, 3.535, 11.312], [-4.592, 6.186, 11.312], [-1.531, 6.186, 11.312], [1.531, 6.186, 11.312], [-9.185, 3.535, 11.312], [-6.123, 3.535, 11.312], [-3.062, 3.535, 11.312], [-0.0, 3.535, 11.312], [-3.062, 8.838, 11.312], [-0.0, 8.838, 11.312], [3.061, 8.838, 11.312], [-1.531, 0.884, 11.312], [4.592, 6.186, 11.312], [-4.592, 7.954, 10.032], [-1.531, 7.954, 10.032], [1.531, 7.954, 10.032], [4.592, 7.954, 10.032], [-6.123, 5.303, 10.032], [-3.061, 5.303, 10.032], [0.0, 5.303, 10.032], [3.062, 5.303, 10.032], [-7.654, 2.651, 10.032], [-4.592, 2.651, 10.032], [-1.531, 2.651, 10.032], [1.531, 2.651, 10.032], [-10.715, 2.651, 10.032], [-6.123, 7.07, 8.748], [-3.062, 7.07, 8.748], [0.0, 7.07, 8.748], [3.062, 7.07, 8.748], [-7.654, 4.419, 8.748], [-4.592, 4.419, 8.748], [-1.531, 4.419, 8.748], [1.531, 4.419, 8.748], [-1.531, 9.721, 8.748], [-6.123, 1.767, 8.748], [-3.062, 1.767, 8.748], [0.0, 1.767, 8.748], [6.123, 7.07, 8.748], [3.061, 3.535, 7.644], [-4.593, 6.186, 7.644], [-1.531, 6.186, 7.644], [1.53, 6.186, 7.644], [-9.185, 3.535, 7.644], [-6.123, 3.535, 7.644], [-3.062, 3.535, 7.644], [-0.0, 3.535, 7.644], [-3.062, 8.838, 7.644], [-0.0, 8.838, 7.644], [3.061, 8.838, 7.644], [-1.531, 0.884, 7.644], [4.592, 6.186, 7.644], [-4.594, 7.952, 5.5], [-1.532, 7.952, 5.5], [1.529, 7.952, 5.5], [4.591, 7.952, 5.5], [-6.125, 5.301, 5.5], [-3.063, 5.301, 5.5], [-0.002, 5.301, 5.5], [3.06, 5.301, 5.5], [-7.655, 2.65, 5.5], [-4.594, 2.65, 5.5], [-1.532, 2.65, 5.5], [1.529, 2.65, 5.5], [7.652, 7.952, 5.5], [-1.485, 18.946, 23.381], [3.37, 17.706, 23.476], [-5.931, 15.339, 23.497], [-1.334, 13.56, 23.51], [-4.686, 19.986, 23.425], [1.046, 18.46, 23.464], [-8.5, 15.657, 23.468], [-2.987, 15.486, 23.383], [-3.605, 17.815, 23.529], [2.026, 15.553, 23.448], [-7.672, 13.248, 23.406], [-2.744, 11.65, 23.416], [-10.51, 13.836, 23.438], [-4.952, 12.94, 23.423], [-6.22, 17.859, 23.434], [-0.426, 16.047, 23.439], [-8.872, 14.264, 25.558], [-3.36, 13.072, 25.494], [-4.942, 18.343, 25.598], [0.47, 17.015, 25.59], [-0.738, 12.267, 25.59], [-6.123, 13.703, 25.571], [3.144, 16.261, 25.573], [-2.123, 17.544, 25.511], [-10.626, 12.209, 25.463], [-5.245, 11.159, 25.522], [-6.946, 16.372, 25.55], [-1.554, 15.044, 25.573], [1.091, 14.28, 25.495], [-4.257, 15.712, 25.535], [-2.668, 10.333, 25.582], [-7.931, 11.678, 25.523], [-11.827, 13.451, 27.586], [-6.47, 12.125, 27.586], [-8.0, 17.428, 27.586], [-2.643, 16.102, 27.586], [-9.148, 12.788, 27.586], [-3.791, 11.462, 27.586], [-5.321, 16.765, 27.586], [0.036, 15.44, 27.586], [-9.914, 15.44, 27.586], [-4.556, 14.114, 27.586], [-6.087, 19.417, 27.586], [-0.729, 18.091, 27.586], [-3.408, 18.754, 27.587], [1.95, 17.428, 27.587], [-7.235, 14.777, 27.587], [-1.877, 13.451, 27.587], [-1.877, 19.196, 29.732], [3.48, 17.87, 29.732], [-5.704, 15.218, 29.732], [-0.346, 13.893, 29.732], [-4.556, 19.858, 29.732], [0.802, 18.533, 29.732], [-8.383, 15.881, 29.732], [-3.025, 14.556, 29.732], [-3.791, 17.207, 29.732], [1.567, 15.881, 29.732], [-7.618, 13.23, 29.732], [-2.26, 11.904, 29.732], [-10.296, 13.893, 29.732], [-4.939, 12.567, 29.732], [-6.47, 17.87, 29.732], [-1.112, 16.544, 29.732]]}, "work_of_adhesion_is_capped": "The calculated work to part is larger than the metal's own work of cohesion, so the work of adhesion is the latter. The work to part is the interface's, and a margin of under about 0.1 J/m² doesn't settle which would break first.", "notes_on_the_results": {"known_limit": "The work to part is the strained film's, while the metal's surface energy is the unstrained one. The contact angle, the cap on the work of adhesion and any interface energy therefore mix the two, and may be biased where the strain changes the film's area by over 5%, as it does in this cell. The size of that bias wasn't calculated. ", "warnings": ["The first layer's atoms have moved sideways against one another by 0.5 Å in rms, so that layer has turned or rearranged under the rest of the film, and the results are for that structure. In PET-MAD this placing takes 3.68 J/m² to part, against a median of 3.64 for all 16."]}, "run_times": ["search of a film's placings with PET-MAD (220 atoms): 194 s on 16 vCPUs (AMD EPYC).", "r²SCAN+rVV10 relaxation of a slab (220 atoms): 417 s on 60 vCPUs (AMD EPYC).", "r²SCAN+rVV10 relaxation of a slab, 4 runs (64 to 156 atoms): 69 to 1,461 s each on 16 vCPUs (AMD EPYC)."]}